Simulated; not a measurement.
{"formula": "Ba3NBr3", "space_group": "C2/m", "property": "band gap", "method": {"name": "HSE06, without phonons or spin–orbit coupling, but for the values that name the coupling", "program": "dft", "known_error": "In our tests on 150 semiconductors to which it gave 1 to 4 eV, HSE06 missed the measured gap by 0.3 eV on average, and was up to about 1 eV too narrow in ionic ones."}, "notes": ["Coordinates of k are in the reciprocal axes of the conventional cell."], "values": {"band_gap_eV": 2.52, "gap_type": "indirect", "valence_top_at": "zone-boundary point k = (0, 1, 0.5)", "conduction_bottom_at": "Γ", "least_direct_gap_eV": 2.64, "least_direct_gap_at": "Γ", "band_gap_with_spin_orbit_eV": 2.51}, "structure": {"cell": {"a": 9.061, "b": 13.647, "c": 8.1, "beta": 101.88}, "sites": [["Ba", "4i", 0.1044, 0, 0.3297], ["Ba", "8j", 0.2042, 0.3563, 0.2245], ["N", "4i", 0.174, 0, 0.6506], ["Br", "4g", 0, 0.166, 0], ["Br", "4h", 0, 0.2557, 0.5], ["Br", "4i", 0.3895, 0, 0.1463]], "relaxed_in": "r²SCAN+rVV10", "starting_structure": "a calculated one from the Open Quantum Materials Database"}, "ground_state": {"method": "r²SCAN+rVV10", "program": "dft", "energy_above_hull_meV_per_atom": 7, "band_gap_eV": 1.87, "magnetic_order": "none"}, "notes_on_the_results": {"notes": ["The gap with spin–orbit coupling is HSE06's, less the 0.01 eV that the coupling takes from the gap in r²SCAN on this structure."]}, "run_times": {"this_property": ["HSE06 single point with band energies (14 atoms, 3×3×3 k-mesh, bands at 6 k-points): 38 s on 16 vCPUs (Intel Xeon).", "r²SCAN single point (14 atoms, 3×3×3 k-mesh): 13 s on 4 vCPUs (Intel Xeon).", "r²SCAN single point (14 atoms, 96 k-points): 10 s on 16 vCPUs (Intel Xeon).", "r²SCAN single point with band energies, 2 runs (14 atoms, 3×3×3 k-mesh): 11 s (bands at 27 k-points) and 21 s (bands at 76 k-points) on 16 vCPUs (Intel Xeon).", "r²SCAN+SOC single point with band energies (14 atoms, 3×3×3 k-mesh, with a search for the band edges over many further k-points): 27 s on 16 vCPUs (Intel Xeon).", "Together these used 29 vCPU-minutes.", "Of these, the runs added for a study of the band edges with spin–orbit coupling (methods run: r²SCAN, r²SCAN+SOC) used 19 vCPU-minutes.", "A calculation may also rest on runs that weren't added for it."]}}